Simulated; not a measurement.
{"formula": "YMgScSe4", "space_group": "Imma", "property": "relaxed structure and formation energy", "method": {"name": "r²SCAN+rVV10", "program": "dft", "known_error": "On compounds with a large volume per atom in our tests, it missed measured formation enthalpies by 0.06 eV per atom and volumes by 1.7% on average. Its competing phases and elements may have used any of our builds. Put on one zero, their energies agreed within 0.13 meV per atom in nine of ten, but about one magnetic run in fifty ended in another state."}, "notes": ["A learned potential took the relaxation's first steps, and DFT finished it. No distortion of lower symmetry was looked for, except any that an order of spins or orbitals brings, so the crystal may be unstable against one.", "The hull is built from a list of measured and predicted phases of these elements, in the same method. Most of those were relaxed by a learned potential and then loosely by DFT, which in a few left the potential's cell as it was.", "In our tests the cohesive energies of 22 transition metals missed by 0.4 eV per atom on average, and a compound carries its elements' errors in proportion.", "A label such as Se1 counts that element's sites, in the structure's order.", "Our list of phases has no other structure of this formula, so none was compared.", "The gap in r²SCAN+rVV10 is typically 20 to 30% too narrow, by our tests."], "values": {"formation_energy_eV_per_atom": -1.896, "energy_above_hull_meV_per_atom": 13, "cohesive_energy_eV_per_atom": 4.92, "band_gap_eV": 1.59, "gap_is_direct": true, "least_direct_gap_eV": 1.59, "density_g_per_cm3": 4.29, "volume_Å3_per_atom": 26.19, "magnetic_order": "none", "dimensions_of_bonding": 3, "is_polar": false, "nearest_neighbours_Å": {"Mg–Se": 2.56, "Sc–Se": 2.71, "Y–Se": 2.82}, "neighbours": {"Y": "6 Se (4 at 2.82 and 2 at 2.84 Å) [YSe₆ octahedron, angles 85 to 95°]", "Mg": "4 Se (2 at 2.56 and 2 at 2.59 Å) [MgSe₄ tetrahedron, angles 104 to 114°]", "Sc": "6 Se (2 at 2.71 and 4 at 2.73 Å) [ScSe₆ octahedron, angles 86 to 94°]", "Se1": "1 Mg at 2.59 Å, 2 Sc at 2.73 Å and 1 Y at 2.84 Å", "Se2": "1 Mg at 2.56 Å, 1 Sc at 2.71 Å and 2 Y at 2.82 Å"}, "shortest_distances_of_other_pairs_Å": {"Sc–Sc": 3.99}, "lowest_mixture_of_other_formulas": [{"formula": "Sc2Se3", "space_group": "Fddd", "share_of_atoms": 0.357, "formation_energy_eV_per_atom": -1.976, "structure_is_from": "the Materials Project"}, {"formula": "Y2Se3", "space_group": "Fddd", "share_of_atoms": 0.357, "formation_energy_eV_per_atom": -2.192, "structure_is_from": "the Materials Project"}, {"formula": "MgSe", "space_group": "Fm-3m", "share_of_atoms": 0.286, "formation_energy_eV_per_atom": -1.473, "structure_is_from": "the Materials Project"}], "energy_above_that_mixture_meV_per_atom": 13}, "structure": {"cell": {"a": 7.972, "b": 8.092, "c": 11.37}, "sites": [["Y", "4a", 0, 0, 0], ["Mg", "4e", 0, 0.25, 0.6267], ["Sc", "4c", 0.25, 0.25, 0.25], ["Se", "8h", 0, 0.0191, 0.2497], ["Se", "8i", 0.2468, 0.25, 0.0117]], "relaxed_in": "r²SCAN+rVV10", "before_relaxation": {"source": "a calculated one from the Alexandria database", "space_group": "Imma", "cell": {"a": 8.054, "b": 8.161, "c": 11.471}, "sites": [["Y", "4a", 0, 0, 0], ["Mg", "4e", 0, 0.25, 0.6263], ["Sc", "4c", 0.25, 0.25, 0.25], ["Se", "8h", 0, 0.0199, 0.2495], ["Se", "8i", 0.246, 0.25, 0.0121]]}}, "notes_on_the_results": {"notes": ["Through its 6 Se, Y shares edges with 2 Y and 4 Sc, and corners with 6 Mg. Through its 4 Se, Mg shares corners with 6 Y and 6 Sc. Through its 6 Se, Sc shares edges with 4 Y and 2 Sc, and corners with 6 Mg.", "The formation energy is relative to hcp Y (ferromagnetic in r²SCAN+rVV10, unlike the real metal; the moments lower that metal by about 40 meV per Y atom), hcp Mg, hcp Sc (ferromagnetic in r²SCAN+rVV10, unlike the real metal; the moments lower that metal by about 40 meV per Sc atom) and trigonal Se.", "No moments survive from a start with parallel spins.", "The band gap is direct, at Γ."]}, "run_times": {"relaxation_and_ground_state": ["The learned potential PET-MAD, first guess at the structure, which DFT may not use (14 atoms): 13 s on 4 vCPUs (AMD EPYC).", "r²SCAN+rVV10 single point (14 atoms, 3×3×3 k-mesh, spin-polarised): 16 s on 4 vCPUs (AMD EPYC).", "r²SCAN+rVV10 single point (14 atoms, 5×5×5 k-mesh): 7 s on 16 vCPUs (AMD EPYC).", "r²SCAN+rVV10 relaxation (14 atoms, 3×3×3 k-mesh, 5 steps): 7 s on 16 vCPUs (AMD EPYC).", "r²SCAN+rVV10 single point with band energies (14 atoms, 3×3×3 k-mesh, bands at 53 k-points): 9 s on 16 vCPUs (AMD EPYC).", "r²SCAN+rVV10 single point with band energies (14 atoms, 3×3×3 k-mesh, bands at 4 k-points): 10 s on 4 vCPUs (AMD EPYC).", "Together these used 8.7 vCPU-minutes."]}}